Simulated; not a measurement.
{"formula": "Lu13Ni6In", "space_group": "R-3m", "property": "relaxed structure and formation energy", "method": {"name": "r²SCAN", "program": "dft", "known_error": "On alloys and other crystals with few anions or none in our tests, it missed measured formation enthalpies by 0.05 eV per atom and volumes by 1.5% on average. Its competing phases and elements may have used any of our builds. Put on one zero, their energies agreed within 0.13 meV per atom in nine of ten, but about one magnetic run in fifty ended in another state."}, "notes": ["A learned potential took the relaxation's first steps, and DFT finished it. No distortion of lower symmetry was looked for, except any that an order of spins or orbitals brings, so the crystal may be unstable against one.", "The hull is built from a list of measured and predicted phases of these elements, in the same method. Most of those were relaxed by a learned potential and then loosely by DFT, which in a few left the potential's cell as it was.", "In our tests the cohesive energies of 22 transition metals missed by 0.4 eV per atom on average, and a compound carries its elements' errors in proportion.", "The states at the Fermi level are averaged over about 0.1 eV.", "A label such as Lu1 counts that element's sites, in the structure's order.", "The formation energy is relative to hcp Lu (ferromagnetic in r²SCAN, unlike the real metal; the moments lower that metal by about 25 meV per Lu atom), ferromagnetic fcc Ni and tetragonal In.", "Our list of phases has no other structure of this formula, so none was compared."], "values": {"formation_energy_eV_per_atom": -0.363, "energy_above_hull_meV_per_atom": 9, "cohesive_energy_eV_per_atom": 4.69, "band_gap_eV": 0.0, "states_at_fermi_level_per_eV_per_atom": 0.93, "unenhanced_sommerfeld_coefficient_mJ_per_K2_per_mol_of_atoms": 2.2, "density_g_per_cm3": 10.35, "volume_Å3_per_atom": 21.99, "magnetic_order": "none", "dimensions_of_bonding": 3, "is_polar": false, "nearest_neighbours_Å": {"Ni–Ni": 2.55, "Lu–Ni": 2.61, "Lu–In": 3.25}, "neighbours": {"Lu1": "6 Ni at 2.81 Å and 6 Lu at 3.30 Å [distorted icosahedron]", "Lu2": "4 Ni (2 at 2.75 and 2 at 2.83 Å), 1 In at 3.37 Å and 9 Lu at 3.43 to 3.57 Å", "Lu3": "3 Ni (1 at 2.61 and 2 at 3.19 Å), 1 In at 3.25 Å and 10 Lu at 3.30 to 3.51 Å", "Ni": "1 Ni at 2.55 Å and 8 Lu (6 at 2.61 to 2.83 and 2 at 3.19 Å)", "In": "12 Lu (6 at 3.25 and 6 at 3.37 Å) [icosahedron]"}, "lowest_mixture_of_other_formulas": [{"formula": "Lu12Ni5In", "space_group": "Immm", "share_of_atoms": 0.9, "formation_energy_eV_per_atom": -0.363, "structure_is_by_analogy": true}, {"formula": "LuNi", "space_group": "Pnma", "share_of_atoms": 0.1, "formation_energy_eV_per_atom": -0.453, "structure_is_from": "the Materials Project"}], "energy_above_that_mixture_meV_per_atom": 9}, "structure": {"cell": {"a": 9.172, "c": 18.114}, "sites": [["Lu", "3a", 0, 0, 0], ["Lu", "18h", 0.1254, 0.8746, 0.2041], ["Lu", "18h", 0.1275, 0.8725, 0.6402], ["Ni", "18h", 0.1325, 0.8675, 0.8971], ["In", "3b", 0, 0, 0.5]], "relaxed_in": "r²SCAN", "before_relaxation": {"source": "a calculated one from the Open Quantum Materials Database", "space_group": "R-3m", "cell": {"a": 9.193, "c": 18.287}, "sites": [["Lu", "3a", 0, 0, 0], ["Lu", "18h", 0.1254, 0.8746, 0.2044], ["Lu", "18h", 0.1275, 0.8725, 0.6399], ["Ni", "18h", 0.1319, 0.8681, 0.8978], ["In", "3b", 0, 0, 0.5]]}}, "notes_on_the_results": {"notes": ["The relaxed crystal is itself among the listed phases, one from OQMD.", "No lower state came from starting with parallel or opposed spins."]}, "run_times": {"relaxation_and_ground_state": ["r²SCAN single point, 3 runs (20 atoms): from 18 s (98 k-points, light settings) to 30 s (3×3×3 k-mesh, spin-polarised) on 4 vCPUs (AMD EPYC), summing to 67 s.", "r²SCAN single point, 19 runs: from 18 s to 95 s (both of those: 20 atoms, 80 k-points, spin-polarised, light settings) on 16 vCPUs, summing to 13 min.", "r²SCAN relaxation (20 atoms, 80 k-points, 5 steps): 38 s on 16 vCPUs (Intel Xeon).", "r²SCAN single point with band energies (20 atoms, 5×5×5 k-mesh, bands at 65 k-points): 48 s on 16 vCPUs (Intel Xeon).", "Together these used 3.8 vCPU-hours."]}}